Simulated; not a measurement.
{"formula": "La2InSi", "space_group": "Amm2", "property": "magnetic ground state among collinear orders", "method": {"name": "r²SCAN", "program": "dft", "known_error": "On metals with no moment on V to Ni or in an f shell in our tests, it told rightly whether a magnet has a net moment or is an antiferromagnet in 4 of 7, gave moments to 7 of 18 that have no magnetic order, and made weak magnets' moments several times too large. Its competing phases and elements may have used any of our builds. Put on one zero, their energies agreed within 0.13 meV per atom in nine of ten, but about one magnetic run in fifty ended in another state."}, "notes": ["The moments are spins alone, and a site's is that within a sphere whose radius is about 0.4 of its atom's shortest bond.", "A label such as La1 counts that element's sites, in the structure's order.", "The polarisation is averaged over about 0.1 eV.", "r²SCAN can give a metal moments that are too large, or that the real one lacks, and can choose the wrong order."], "caution": "Some of these results are doubtful; see the notes after them.", "values": {"magnetic_order": "ferromagnetic", "kind_of_order_is_decided_in_this_method": false, "net_moment_μB_per_formula_unit": 1.02, "magnetisation_T": 0.1, "site_moments_μB": {"La1": 0.17, "La2": 0.18}, "spin_polarisation_at_fermi_level_percent": 31, "list_of_orders": [{"order": "parallel spins", "energy_meV_per_magnetic_atom": 0}, {"order": "spins opposed in all of the La1–La2 pairs at 3.97 Å (0.2 μB on only half of the La)", "energy_meV_per_magnetic_atom": 4.7}, {"order": "parallel spins (no moment on La)", "energy_meV_per_magnetic_atom": 12.0}, {"order": "spins opposed in half of the La1–La2 pairs at 3.97 Å (0.2 μB on only half of the La)", "energy_meV_per_magnetic_atom": 13.4}]}, "structure": {"cell": {"a": 4.306, "b": 4.68, "c": 11.741}, "sites": [["La", "2a", 0, 0, 0], ["La", "2b", 0.5, 0, 0.2851], ["In", "2a", 0, 0, 0.7089], ["Si", "2b", 0.5, 0, 0.5633]], "relaxed_in": "r²SCAN", "starting_structure": "a calculated one from the Alexandria database"}, "ground_state": {"method": "r²SCAN", "program": "dft", "energy_above_hull_meV_per_atom": 28}, "notes_on_the_results": {"notes": ["By their coarse meshes of k-points, the list's energies can be several meV off.", "The magnetic order is undecided, since the lowest states are too close to rank with confidence. One of them has opposed spins and no net moment, and the values are for another.", "This is the lowest state found from 11 collinear starts. The list's distances and energies, per La, are from rougher runs with fewer k-points, on the structure relaxed from parallel spins. With the two compared states relaxed and with the full k-points, the best other state lies 2.2 meV per La higher. The list leaves out the state without moments, which lies at +36."]}}